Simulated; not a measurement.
{"material": "amorphous Co₅₃Fe₂₇Zr₁₄Si₆", "nominal_atomic_percent": {"Co": 53.0, "Fe": 27.0, "Si": 6.0, "Zr": 14.0}, "how_its_cells_were_made": "The learned potential PET-OMat-S 1.0 cooled 4 melts of about 100 atoms (starting temperature 1900 to 2100 K) at 21 to 23 K/ps, with its pressure corrected to DFT's, to 45% of their starting temperature, and then to 300 K in a few ps. VASP, in r²SCAN at one k-point, with collinear spin from a ferromagnetic start, then relaxed each glass's atoms and volume at 0 K. So fast a quench leaves more disorder than a real glass has, and the composition may really crystallise or unmix.", "cell": "Number 2 of 4. One cell's values scatter about the glass's.", "atoms_in_the_cell": {"Co": 54, "Fe": 27, "Si": 6, "Zr": 14}, "structure": {"method": "A learned potential's quench, relaxed in r²SCAN by VASP.", "cubic_cell_side_angstrom": 10.889, "positions_angstrom": {"Co": [[3.36, 10.86, 7.56], [5.67, 0.4, 8.22], [6.0, 0.69, 10.59], [5.27, 4.8, 10.6], [6.16, 0.78, 2.03], [9.32, 9.41, 0.77], [9.07, 7.39, 7.96], [9.94, 3.08, 8.42], [10.12, 5.02, 4.66], [1.81, 4.04, 7.39], [10.32, 1.03, 10.11], [6.17, 3.04, 3.02], [0.71, 10.58, 0.73], [10.71, 2.01, 1.44], [2.85, 7.94, 5.84], [1.67, 0.13, 3.19], [3.62, 7.77, 1.43], [3.32, 9.08, 3.53], [0.47, 7.81, 7.07], [10.06, 7.1, 0.48], [1.6, 3.87, 1.37], [4.83, 7.23, 3.92], [1.15, 8.7, 2.04], [2.23, 2.17, 2.64], [7.65, 7.57, 1.73], [0.5, 6.92, 9.36], [3.27, 6.54, 10.0], [8.84, 10.58, 4.6], [3.91, 4.12, 3.29], [5.35, 10.18, 4.12], [8.8, 1.86, 6.45], [5.63, 7.07, 0.5], [5.22, 3.02, 5.18], [10.46, 5.49, 7.23], [7.85, 10.05, 9.24], [8.58, 1.78, 2.68], [1.12, 10.16, 7.06], [7.97, 6.06, 6.14], [5.91, 4.61, 6.9], [8.23, 6.2, 3.53], [6.75, 9.53, 0.46], [2.09, 6.25, 7.79], [2.03, 10.49, 9.68], [7.44, 3.85, 9.39], [0.04, 6.67, 3.14], [8.07, 7.87, 10.22], [9.75, 0.46, 7.91], [6.1, 5.29, 4.42], [1.34, 6.31, 1.12], [4.37, 7.14, 7.73], [9.49, 8.41, 2.95], [1.14, 6.17, 5.46], [3.15, 3.41, 9.76], [9.28, 5.52, 9.49]], "Fe": [[7.06, 3.01, 0.78], [1.82, 1.73, 0.16], [4.32, 1.34, 3.52], [6.03, 5.2, 2.07], [7.87, 1.53, 9.07], [4.07, 2.65, 7.48], [9.73, 7.2, 5.35], [6.93, 1.09, 4.44], [4.97, 0.79, 5.95], [3.81, 1.07, 9.65], [4.86, 9.2, 6.44], [1.9, 8.36, 10.76], [2.48, 6.89, 3.45], [8.36, 0.71, 0.58], [10.75, 2.91, 3.64], [6.61, 2.38, 7.1], [9.49, 9.41, 6.65], [7.72, 5.51, 0.36], [6.99, 8.57, 7.56], [2.86, 10.51, 5.28], [2.41, 8.54, 8.29], [7.74, 10.1, 2.56], [7.36, 10.79, 6.64], [10.22, 10.76, 2.63], [3.53, 5.43, 1.28], [1.53, 4.7, 3.55], [9.29, 3.08, 10.7]], "Si": [[4.02, 4.93, 8.4], [5.84, 6.87, 6.11], [5.53, 2.73, 9.37], [10.81, 3.38, 6.17], [5.61, 8.76, 2.3], [8.34, 4.28, 7.41]], "Zr": [[0.69, 8.89, 4.59], [0.8, 4.48, 9.88], [7.35, 8.5, 4.69], [9.78, 4.69, 1.9], [2.55, 2.38, 5.28], [0.0, 0.83, 5.24], [3.63, 5.3, 5.64], [3.54, 10.53, 1.27], [6.58, 6.25, 8.84], [1.34, 1.67, 8.24], [10.52, 9.3, 9.3], [8.02, 3.61, 4.75], [4.79, 9.02, 9.58], [4.36, 2.72, 1.08]]}}, "density": {"method": "The volume that VASP's r²SCAN gave after the learned potential's quench.", "known_error": "Against 31 measured amorphous metals it was 3% high on average, and its root-mean-square error in a change was 9%.", "g_per_cm3": 7.89}}